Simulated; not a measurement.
{"property": "adsorption energy", "adsorbate": "HCl", "adsorbate_name": "hydrogen chloride", "adsorbate_formula": "HCl", "surface": "bare rutile TiO₂(110)", "series": ["Adsorption of the hydrides of Si, P, S and Cl on bare rutile TiO₂(110), changing the element", "Adsorption of the hydrogen halides on bare rutile TiO₂(110), changing the halogen", "Adsorption of HCl on the bare (110) faces of rutile oxides, changing the metal", "Adsorption of HCl on bare TiO₂ and SrTiO₃, changing the form and face", "Adsorption of HCl on rutile TiO₂(110), changing how the surface is ended"], "definition": "The energy of the slab with one adsorbate, less those of the relaxed clean slab and the free adsorbate, so that a negative one means binding. It has no zero-point, thermal or spin–orbit term.", "method": "Plane-wave PAW DFT, with a dipole correction and Gaussian smearing of 0.01 eV, extrapolated to none. r²SCAN+rVV10 relaxed the slabs at a cutoff of 570 eV with a shifted 2×2 mesh. rev-vdW-DF2, RPBE-D3, HSE06-D3 and ωB97M-V are self-consistent single points on those structures, at 510 eV (570 for ωB97M-V). D3 is the dftd3 library's, with zero damping for RPBE and Becke–Johnson damping for HSE06. The free adsorbate is in a box, at Γ. The DFT code's cutoffs are the middle of a smooth edge, and its single points have its search for lower electronic states. The slab's runs have no spin, and that with the adsorbate was tested for a magnetic state.", "slab": "The slab was cut from the bulk crystal, with 3 trilayers, of which the lowest is held. Its back has split water, which stands in for the crystal below. Its cell has 78 O, 12 H and 36 Ti, and one adsorbate on one side, which is 0.87 per nm².", "search": "The learned potential PET-MAD with D3 proposed poses from 80 starts and 24 further moves, and a second search proposed other sites for a product. DFT took a few steps in 15 trials, and went on to relax 9. The search was for the whole molecule, and didn't look for its reactions, whose products may lie much lower. Starts were put in contact, so a barrier may lie between the gas and a structure here.", "known_errors": "Against 25 measured energies of small molecules on bare MgO, TiO₂ and ZnO, r²SCAN+rVV10 passed our check. It missed them by 0.12 eV on average (20% of their mean), always binding too strongly, and changes between like cases by 0.08 eV (23%). The other methods' errors in the energies were 9% in rev-vdW-DF2, 17% in RPBE-D3, 24% in HSE06-D3 and 19% in ωB97M-V. None of those adsorbates split or took the slab's atoms, so this case counts as unchecked. In 76 adsorptions of molecules on silicon and, less often, its oxide and nitride, mostly weak ones, the mean differences from our values corrected to CCSD(T) were 8% (0.05 eV) for r²SCAN+rVV10, 10% for rev-vdW-DF2, 12% for ωB97M-V, 15% for RPBE-D3 and 17% for HSE06-D3. In 70 random cases, two searches that were at least as thorough as this one differed by over 0.05 eV in five (by up to 1.2 eV, or about 50%), and in a sixth only one of them found a minimum with the molecule whole. So a lower structure is missed in a few per cent or more. In 25 cases, 1.3 to 2 times the area moved the energy by 0.02 eV on average (1%), and 0.19 at most. In 27 cases on nine crystalline faces, a slab half as thick again moved it by 0.01 eV on average (1%) and 0.08 at most, but on rutile TiO₂(110) the thickness moved it by up to 0.3 eV (12%).", "notes": ["Binding on this face swings with the number of layers. On the bare slab, split water is bound about 0.1 eV (8%) more strongly than the mean for six and seven layers, and NH₃ within 2% of it. The slab's highest filled level lies in its lower half, about 0.3 eV inside the upper half's gap."], "outcome": "No start stayed whole when DFT relaxed it, even one that began with no bond to the surface, so there is no value for the whole adsorbate. The rest is for the lowest product of those starts or of the same at other sites, which needn't be the lowest that there is.", "energy_of_that_product_eV": {"r²SCAN+rVV10": -1.54, "rev-vdW-DF2": -1.33, "RPBE-D3": -1.27, "HSE06-D3": -1.61, "ωB97M-V": -1.55}, "agreement": "The 5 functionals agree on the sign. They span 0.34 eV, or 22% of r²SCAN+rVV10's value.", "in_r²SCAN+rVV10": {"geometry": {"about": "A bond here is a distance within 0.4 Å of the sum of two covalent radii, or 0.3 Å with H.", "binding": "It is split into Cl (bonded to the surface's Ti) and H (bonded to the surface's O). Within the adsorbate 1 Cl–H bond opened.", "bonds_to_the_surface": {"adsorbate Cl to surface Ti (which had bonds to 5 O)": {"ang": [2.27], "bond_index_ICOBI": [0.89]}, "adsorbate H to surface O (which had bonds to 2 Ti)": {"ang": [0.97], "bond_index_ICOBI": [0.75]}}, "hydrogen_bonds_ang": [{"surface O–H···Cl": 2.43}], "height_of_its_lowest_Cl_over_the_outermost_O_ang": 1.22, "largest_move_in_the_slab_but_for_H_ang": {"Ti": 0.39}, "shortest_distance_to_its_periodic_images_ang": 9.77}, "rVV10's_term_within_the_whole_eV": -0.19, "bader_charges_e": {"net_on_the_adsorbate's_atoms": 0.04, "at_its_closest_bonds_before_and_after": {"adsorbate Cl": [-0.29, -0.57], "surface Ti (which had bonds to 5 O)": [2.33, 2.32], "adsorbate H": [0.29, 0.62], "surface O (which had bonds to 2 Ti)": [-1.04, -1.24]}}, "dipole_of_the_free_adsorbate_debye": 1.12, "shift_of_the_vacuum_level_on_adsorption_eV": 0.12, "structure": {"about": "In Å, from the slab's nearest atom, with z along the outward normal.", "cell_ang": [[10.972, 0.0, 0.0], [3.312, 10.46, 0.0], [0.0, 0.0, 27.0]], "adsorbate": ["Cl -1.79 2.45 1.19", "H -0.39 0.53 0.71"], "nearest_atoms_of_the_slab": ["O 0.00 0.00 0.00", "Ti -1.88 2.57 -1.08", "Ti -1.25 -0.98 -1.22", "Ti 1.32 0.89 -1.22", "O -2.36 0.68 -1.24", "O 0.07 2.46 -1.24", "O -2.36 -1.76 -0.06", "O 2.39 1.71 -0.06", "O -1.40 4.45 -1.19", "O -3.82 2.68 -1.19", "O 0.06 -0.08 -2.59", "O -3.79 5.18 -0.03", "O 0.03 -2.53 -1.15", "O 2.40 -0.79 -1.15"]}}, "orbital_levels_from_the_vacuum_eV": {"about": "A thin slab's edges differ from a thick crystal's, and may be those of either face. An empty level within 1.2 eV of the vacuum is left out.", "r²SCAN+rVV10": {"clean_slab_over_the_whole_zone": {"highest_filled": -7.53, "lowest_empty": -5.3}, "free_adsorbate": {"highest_filled": -8.34}, "clean_slab_on_the_mesh": {"highest_filled": -7.59, "lowest_empty": -5.22}, "with_the_adsorbate_on_the_mesh": {"highest_filled": -7.71, "lowest_empty": -5.29, "shares_of_those_on_the_adsorbate": [0.0, 0.0]}}, "HSE06": {"clean_slab_over_the_whole_zone": {"highest_filled": -8.26, "lowest_empty": -4.88}, "free_adsorbate": {"highest_filled": -9.09}, "clean_slab_on_the_mesh": {"highest_filled": -8.33, "lowest_empty": -4.82}, "with_the_adsorbate_on_the_mesh": {"highest_filled": -8.45, "lowest_empty": -4.88, "shares_of_those_on_the_adsorbate": [0.01, 0.0]}}}, "runs_below": "They are those on the slab with its adsorbate, and any that ran out of memory. The references' had like inputs, and are left out with their warnings. The first steps were stopped after six on purpose, which the DFT code can call a failure.", "run_times": ["search for poses with the learned potential PET-MAD-S 1.6.0 and D3 (128 atoms): 841 s on 16 vCPUs (AMD EPYC).", "r²SCAN+rVV10 first steps from several poses in the DFT code, 4 runs (128 atoms): 502 to 945 s each on 8 vCPUs (AMD EPYC).", "r²SCAN+rVV10 relaxation, 9 runs (128 atoms): 230 to 675 s each on 8 vCPUs (AMD EPYC).", "relaxations with a learned potential, and not DFT (128 atoms): 25 s on one shared H100.", "r²SCAN+rVV10 single point (128 atoms): 553 s on 16 vCPUs (AMD EPYC).", "rev-vdW-DF2 and RPBE single points (128 atoms): 134 s on 8 vCPUs (AMD EPYC).", "HSE06 single point (128 atoms): 28 s on one H200.", "ωB97M-V single point (128 atoms): 60 s on one H200."]}